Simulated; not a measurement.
{"formula": "Sr3P3O10Cl", "space_group": "Pnma", "property": "orbital make-up of the electronic states", "method": {"name": "r²SCAN, with Löwdin's projections of the states", "program": "our DFT code", "known_error": "In our tests on 61 crystals, our DFT code and VASP agreed within 0.05 eV on a centre and 1 point on a share nine times in ten, but another choice of orbitals often changes a share by 10 to 60% of itself, and typically moves a centre by 0.1 eV, or by 0.3 for an early metal's d and 0.7 for a metal's p."}, "notes": ["Our DFT code projects the states on free atoms' orbitals, made orthogonal by Löwdin's method, and our own script averages over energy, so counts and shares are approximate.", "A shell's centre is the mean energy of the middle 80% of its filled states, over all its element's atoms, and its marks are the means around their 10% and 90% points. Its count includes its share of the bonds, so a formally empty shell has one too.", "What a shell has below the lowest energy that is counted, as in the 2s bands of N, O and F, is left out, so its count can be short.", "Energies are from the valence-band top, and states are counted down to −12 eV. A shell may have gaps between its marks, so its centre is a mean and needn't be a level. Weight in a distant band can pull a mark far out, and the centre too.", "The shares of the highest filled and the lowest empty state are means over any states that are degenerate with them. Those within 0.3 eV can differ, since a flatter band nearby can outweigh that state.", "The empty d shell of Sr is projected on for the shares, and not for the counts.", "The d shell of Sr is wide enough to take in part of the neighbours' states, so its weight in the filled states can be too high.", "The remaining notes are on the crystal's structure and ground state.", "The gap in r²SCAN is typically 20 to 30% too narrow, by our tests."], "caution": "Some of these results are doubtful; see the notes after them.", "values": {"filled_shells": {"P 3p": {"electrons_per_atom": 1.1, "centre_eV": -5.29, "lower_mark_eV": -9.9, "upper_mark_eV": -2.4}, "O 2p": {"electrons_per_atom": 5.1, "centre_eV": -2.76, "lower_mark_eV": -6.3, "upper_mark_eV": -0.6}, "Cl 3p": {"electrons_per_atom": 5.8, "centre_eV": -0.65, "lower_mark_eV": -1.5, "upper_mark_eV": -0.1}}, "shares_within_0.3_eV_of_the_valence_band_top_percent": {"O 2p": 49, "Cl 3p": 48, "Sr 4d": 2, "the rest": 1}, "shares_within_0.3_eV_of_the_conduction_band_bottom_percent": {"O 2p": 4, "Sr 4d": 3, "the rest": 93}, "shares_of_the_highest_filled_state_percent": {"O 2p": 52, "Cl 3p": 46, "Sr 4d": 1, "the rest": 1}, "shares_of_the_lowest_empty_state_percent": {"O 2p": 2, "Sr 4d": 2, "the rest": 95}}, "structure": {"cell": {"a": 10.613, "b": 10.75, "c": 8.77}, "sites": [["Sr", "4c", 0.236, 0.25, 0.1175], ["Sr", "8d", 0.0031, 0.0331, 0.7652], ["P", "4c", 0.239, 0.25, 0.6884], ["P", "8d", 0.2257, 0.0261, 0.4719], ["O", "4c", 0.1605, 0.25, 0.8304], ["O", "4c", 0.3791, 0.25, 0.7006], ["O", "8d", 0.1276, 0.5719, 0.5112], ["O", "8d", 0.14, 0.0119, 0.007], ["O", "8d", 0.1863, 0.1357, 0.5928], ["O", "8d", 0.2076, 0.0751, 0.3124], ["Cl", "4c", 0.4666, 0.25, 0.3157]], "relaxed_in": "r²SCAN", "starting_structure": "a measured one from the Crystallography Open Database"}, "ground_state": {"method": "r²SCAN", "program": "our DFT code", "energy_above_hull_meV_per_atom": 1, "magnetic_order": "none"}, "notes_on_the_results": {"notes": ["The rest of the states lies in shells that aren't named, such as most elements' outer s, or in no orbital, as between the atoms. At the conduction-band bottom it is so large that the named shells are a poor description. Most metals' empty p shells aren't projected on, so their neighbours' counts and shares take in part of that weight."]}, "run_times": {"this_property": ["Our DFT code, r²SCAN single point with density of states, 2 runs (68 atoms, 3×3×3 k-mesh, 252-point k-mesh for the density of states): 3.5 to 3.9 min each on 16 vCPUs (AMD EPYC).", "Of these, the runs added for the analysis of the shells (methods run: r²SCAN) used 56 vCPU-minutes.", "Of these, the runs added for the analysis of the band edges (methods run: r²SCAN) used 62 vCPU-minutes.", "A calculation may also rest on runs that weren't added for it."]}}